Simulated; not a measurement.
{"material": "amorphous Si₆₉P₂₁Sr₁₀ oxide", "nominal_atomic_percent": {"O": 66.72, "P": 6.99, "Si": 22.96, "Sr": 3.33}, "how_its_cells_were_made": "The learned potential PET-MAD-S 1.6 cooled 6 melts of about 101 atoms (starting temperature 4000 to 4500 K) at 88 to 98 K/ps, with its pressure corrected to DFT's, to 45% of their starting temperature, and then to 300 K in a few ps. VASP, in r²SCAN+rVV10 without spin, then relaxed each glass's atoms and volume at 0 K. Springs kept the hot anions from pairing. So fast a quench leaves more disorder than a real glass has, and the composition may really crystallise or unmix.", "cell": "Number 2 of 6. One cell's values scatter about the glass's.", "atoms_in_the_cell": {"O": 65, "P": 6, "Si": 23, "Sr": 4}, "structure": {"method": "A learned potential's quench, last relaxed in r²SCAN+rVV10 by our DFT code.", "cubic_cell_side_angstrom": 11.164, "positions_angstrom": {"O": [[2.71, 2.52, 5.3], [8.72, 4.63, 2.24], [6.87, 4.54, 5.69], [5.27, 2.21, 3.01], [9.35, 4.01, 5.77], [0.33, 3.9, 8.0], [0.45, 0.39, 2.61], [0.32, 6.52, 7.34], [9.61, 0.44, 11.01], [6.11, 8.73, 3.5], [6.69, 0.06, 3.41], [1.47, 7.77, 0.16], [3.86, 6.18, 2.02], [6.16, 1.49, 5.46], [8.47, 7.13, 1.56], [6.22, 0.63, 7.87], [7.59, 2.78, 7.2], [7.25, 2.73, 1.13], [5.69, 6.83, 5.31], [8.87, 2.33, 9.52], [9.82, 2.3, 2.02], [1.69, 1.67, 7.65], [4.83, 9.57, 10.41], [3.94, 8.83, 5.23], [5.3, 0.96, 0.75], [10.92, 5.85, 10.44], [5.6, 2.29, 9.57], [4.59, 4.81, 9.2], [11.1, 7.98, 5.07], [8.72, 9.88, 4.31], [7.74, 2.55, 3.64], [2.6, 5.09, 7.67], [1.1, 10.27, 0.69], [1.45, 5.41, 1.29], [10.87, 9.15, 9.91], [7.7, 6.68, 10.37], [1.72, 9.11, 6.65], [2.53, 10.13, 2.75], [0.21, 1.98, 9.88], [8.38, 9.44, 9.14], [6.21, 6.2, 1.03], [8.12, 5.09, 7.78], [2.45, 3.39, 9.5], [0.23, 9.06, 2.71], [2.25, 9.72, 9.62], [7.97, 6.37, 4.06], [6.47, 9.51, 5.69], [2.61, 4.45, 3.48], [2.47, 5.81, 10.08], [4.27, 2.18, 7.37], [1.79, 7.01, 3.39], [10.94, 10.5, 5.64], [8.42, 0.35, 6.33], [10.43, 6.56, 3.04], [1.11, 4.63, 5.58], [4.07, 9.33, 7.79], [5.82, 5.03, 3.34], [4.97, 3.87, 1.08], [0.65, 2.78, 3.69], [10.29, 8.97, 7.48], [10.16, 0.28, 8.6], [3.2, 0.07, 6.13], [9.83, 1.16, 4.32], [6.81, 8.66, 0.67], [3.97, 0.43, 9.03]], "P": [[5.01, 1.45, 8.53], [1.15, 10.24, 2.23], [7.29, 7.25, 0.53], [9.92, 1.31, 9.83], [3.12, 4.79, 9.11], [8.15, 4.16, 6.58]], "Si": [[5.6, 2.37, 1.39], [10.79, 1.69, 3.16], [6.45, 1.62, 3.89], [3.82, 9.94, 9.28], [0.98, 5.13, 7.12], [3.21, 9.64, 6.45], [7.18, 1.3, 6.7], [0.32, 7.64, 3.57], [1.12, 2.73, 8.75], [5.46, 8.39, 5.03], [1.75, 3.59, 4.55], [7.11, 9.87, 4.2], [8.92, 6.13, 2.76], [0.18, 9.03, 6.27], [9.85, 9.84, 8.82], [6.6, 5.69, 4.59], [9.51, 11.04, 5.19], [8.41, 3.05, 2.24], [2.38, 5.75, 2.55], [5.18, 5.28, 1.88], [1.15, 6.16, 11.03], [2.91, 1.59, 6.59], [1.13, 9.17, 10.63]], "Sr": [[4.69, 9.88, 1.6], [7.0, 4.24, 9.79], [7.14, 10.84, 10.53], [9.59, 6.81, 8.76]]}}, "density": {"method": "The volume that VASP's r²SCAN+rVV10 gave after the learned potential's quench.", "known_error": "It was 4% from the measured density (root mean square) in 45 oxide glasses and dense films.", "g_per_cm3": 2.65}, "thermal_conductivity": {"method": "Calculated by the harmonic theory of Allen and Feldman, in r²SCAN+rVV10 without spin, by our plane-wave PAW DFT code. That relaxed the cell's atoms again at its volume, to 0.003 eV/Å, and found its force constants by perturbation theory, at 500 eV and Γ. They were interpolated to 4×4×4 wavevectors, with the long-ranged forces of the Born charges. A mode's diffusivity sums its couplings to the others by the heat flux, and we gave that sum's delta function a Gaussian's standard deviation of 1.5 meV, which is four spacings of the lower half of the modes. The modes have Bose–Einstein statistics, and the structure is frozen at every temperature. Anharmonicity, the long free paths of sound waves, any electrons' heat and a film's interfaces are left out.", "known_error": "It usually reads low, and it failed its check on films. For about 55 bulk oxide glasses at room temperature, it gave a median 0.8 of the measured value, and 0.65 to 1.1 for eight in ten. About a quarter of those were measured as diffusivities, which we multiplied by our own heat capacities. For 19 oxide and nitride films the median was 0.8 too, but that range was 0.5 to 1.6, and it predicted the changes between one laboratory's films no better than assuming none. In–Zn and In–Ga–Zn oxides read 0.45 to 0.75, and no oxide of Hf or Zr could be checked. Other temperatures are nearly unchecked, and the cold values can be much lower still, as Si₃N₄'s was at 100 K.", "at_300_k_w_per_m_k": 0.764, "along_x_y_and_z_at_300_k_w_per_m_k": [0.743, 0.878, 0.67], "by_temperature_w_per_m_k": {"100 K": 0.411, "150 K": 0.548, "200 K": 0.643, "250 K": 0.712, "300 K": 0.764, "400 K": 0.837, "500 K": 0.884, "600 K": 0.916}}, "dielectric_response": {"method": "Perturbation theory in r²SCAN+rVV10 by our DFT code, on a shifted 2×2×2 mesh, with the ions' part from the harmonic modes at Γ. One soft mode can dominate that part in a cell.", "known_error": "These weren't themselves checked against measurements. In 356 oxide cells both constants were a median 2% above those of a method in VASP, whose static constant erred by about 25% against measured oxides. That one was 1.6 to 1.8 times too high for five of nine films with much La or Zr, and only 0.4 to 0.6 of the four highest measured constants, those of Nb₂O₅, SrTa₂O₆, LaLuO₃ and a bismuth borate.", "electronic_dielectric_constant": 2.32, "static_dielectric_constant": 5.07, "mean_born_charges_e": {"O": -1.61, "P": 3.43, "Si": 3.22, "Sr": 2.47}}, "run_times": ["r²SCAN+rVV10 relaxation, perturbation theory with a field and Allen–Feldman sums in our DFT code (98 atoms): 411 s on 16 vCPUs (AMD EPYC)."]}